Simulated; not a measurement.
{"material": "WSSe (S–W–Se from the bottom) on WSSe (Se–W–S from the bottom), parallel, under a vertical pressure of 2 GPa", "series": ["WSSe (S–W–Se from the bottom) on WSSe (Se–W–S from the bottom), parallel: the vertical pressure changes"], "method": "Plane-wave PAW DFT in VASP, with static nuclei and a dipole correction, for a free-standing stack. It's relaxed in r²SCAN+rVV10 at 380 eV and 12×12 k-points, and again in each of rev-vdW-DF2, optB86b-vdW and LDA, on that method's own lattice. The lattice is the lone layer's. HSE06-D3(BJ) gives single points on the r²SCAN+rVV10 structures, at 350 eV and 9×9 k-points. Levels are generalised Kohn–Sham ones, on the mesh and the lines of symmetry, or for HSE06 on its mesh and at the main method's edges and valleys. Spin–orbit coupling is left out unless it's named, and starts with spin were tried in r²SCAN+rVV10. Each layer's type of structure is assumed, and it may never have been made in that form. The whole upper layer is shifted along the cell's long diagonal, and at each shift only its mean place in the plane is held. Each stacking keeps its symmetry, which in the hollows is threefold. Barriers and stresses are read from a Fourier series through those energies and slopes. The pressure is a constant force on the outermost atoms, whose work the energies include. Real bilayers switch by moving their walls, so the barrier gives no coercive field. The FFT grids are set by hand, so that compared runs share them, and VASP warns wherever one is under its accurate size.", "definitions": "In the eclipsed stacking the facing anions lie over each other, and the hollow ones are a third and two thirds of the cell's long diagonal from it. A stacking's letters are its planes' sites from the bottom, with capitals for the anions and a space between layers. Two layers are parallel if the sites run the same way from the first plane of each to its second. The binding energy is against the layers alone on the same lattice, per area of one interface, and a spacing is between the facing planes of atoms. The potential's step is the electrostatic potential in the vacuum above less that below, and so is positive where the dipole points up. An electron's vacuum level is that much higher below than above. The polarisation is the dipole per area, which is ε₀ times the step. The moved electrons are those that cross the middle of a gap as the layers are put together.", "known_errors": ["Against measurements, r²SCAN+rVV10's mean absolute error, as a share of their mean, is 16% for the steps of BN's and four dichalcogenides' parallel stacks of 2 to 6 layers (chiefly Wang et al., arXiv:2108.07659, and Cao et al., arXiv:2407.20303; 14 values, mostly too low; 18% in changes between like cases, with 13 of 16 the right way; mark met); 2.8% for a BN bilayer's steps up to 1.7 GPa (arXiv:2609.30491; 5 values, mostly too high; 13% in changes between like cases, with 10 of 10 the right way; mark met); 6% for the splittings at K between the layers of WSe₂ (2 values; 36% in changes between like cases, with 1 of 1 the right way; mark met); 7% for bilayers' shear modes (10 values, mostly too low; 29% in changes between like cases, with 4 of 4 the right way; mark met); 6% for their breathing modes (7 values, mostly too low; 48% in changes between like cases, with 5 of 5 the right way; mark met); 51% for a shear wall's width in WS₂ (Weston et al., arXiv:1911.12664, who don't define it; 1 value, too high; mark missed); 0.3% for hexagonal layers' lattice constants, against their bulk crystals' (11 values, mostly too high; 2.2% in changes between like cases, with 53 of 53 the right way; mark met); 1.6% for the distances between layers' middles, against their bulk crystals' (13 values, mostly too high; 3.4% in changes between like cases, with 67 of 67 the right way; mark met). The marks are our own, and were set beforehand.", "Barriers and binding energies weren't checked against measurements. In an early sample of these bilayers, the bridge's energy differs from the RPA's by 6% (40 cases, and 30% at worst) in r²SCAN+rVV10, and by 77% (40 cases, mostly above, and 124% at worst) in HSE06-D3(BJ). Neither the RPA nor HSE06-D3(BJ) has its own spacings, on which that energy depends steeply.", "The LDA has no long-range dispersion. Its binding energies in an early sample of bilayers differ from r²SCAN+rVV10's by 34% (144 cases, mostly below, and 50% at worst).", "In an early sample, Quantum ESPRESSO differs from VASP by 7% (47 cases, mostly below, and at worst −9.9 against +1.9 mV) in the step, and 11% (56 cases, mostly below, and 18% at worst) in the bridge's energy. Each such percentage is the sum of the differences' sizes over the sum of the values'. A later case can differ by more than the sample's worst.", "A Janus layer's own step differs between the codes through Quantum ESPRESSO's potentials, which were made for PBE. In one MoSSe layer its step is 11% under VASP's with PseudoDojo's and 5% over with SG15's, while harder potentials move VASP's by under 2%.", "Band edges and gaps weren't checked against measurements. These methods' gaps, HSE06's included, are usually under a free layer's quasiparticle gap."], "layers_from_the_bottom": [{"layer": "WSSe (Se–W–S from the bottom)", "structure": "trigonal prismatic (H)", "r²SCAN+rVV10": {"own_lattice_constant_A": 3.237, "strain_percent": 0.0, "size_of_its_own_step_V": 0.716}}, {"layer": "WSSe (S–W–Se from the bottom)", "structure": "trigonal prismatic (H)", "r²SCAN+rVV10": {"own_lattice_constant_A": 3.237, "strain_percent": 0.0, "size_of_its_own_step_V": 0.716}}], "symmetry": "The two hollow stackings are each other's mirror images, with the same energy and opposite dipoles. So only the first is listed, and the bridge and the eclipsed stacking have no vertical dipole.", "lattice_constant_A": {"r²SCAN+rVV10": 3.237, "rev-vdW-DF2": 3.234, "optB86b-vdW": 3.232, "LDA": 3.191}, "stackings": {"first hollow": {"sites": "AbA BcB", "spacing_A": {"r²SCAN+rVV10": 2.89, "rev-vdW-DF2": 2.814, "optB86b-vdW": 2.826, "LDA": 2.709}, "potential's_step_mV": {"r²SCAN+rVV10": -95.0, "rev-vdW-DF2": -103.9, "optB86b-vdW": -100.3, "LDA": -130.1, "HSE06-D3(BJ)": -88.0}, "upward_force_left_on_the_upper_layer_eV_per_A_per_cell": {"HSE06-D3(BJ)": -0.172}, "electrons_moved_up_1e12_per_cm2": {"r²SCAN+rVV10": [3.26]}, "rise_of_the_mean_potential_at_the_atoms_between_the_layers_mV": {"r²SCAN+rVV10": -94.1, "rev-vdW-DF2": -102.9, "rev-vdW-DF2 with spin–orbit coupling": -102.2, "optB86b-vdW": -99.2, "LDA": -128.3, "HSE06": -87.4}, "shear_mode_of_rigid_layers_per_cm": {"r²SCAN+rVV10": 20.5, "rev-vdW-DF2": 21.6, "optB86b-vdW": 21.3, "LDA": 23.8}, "breathing_mode_of_rigid_layers_per_cm": {"r²SCAN+rVV10": 36.8, "rev-vdW-DF2": 37.6, "optB86b-vdW": 37.0, "LDA": 38.9}, "gap_eV": {"r²SCAN+rVV10": 1.053, "rev-vdW-DF2": 0.936, "rev-vdW-DF2 with spin–orbit coupling": 0.804, "optB86b-vdW": 0.962, "LDA": 0.799, "HSE06": 1.439}, "valence_and_conduction_edges_against_the_vacuum_above_eV": {"r²SCAN+rVV10": [-4.638, -3.585], "rev-vdW-DF2": [-4.638, -3.702], "rev-vdW-DF2 with spin–orbit coupling": [-4.626, -3.823], "optB86b-vdW": [-4.602, -3.64], "LDA": [-4.555, -3.756], "HSE06": [-4.817, -3.378]}, "their_places": {"r²SCAN+rVV10": ["Γ, with 46% and 54% on the layers from the bottom", "K, with 100% and 0% on the layers from the bottom"], "rev-vdW-DF2 with spin–orbit coupling": ["Γ, with 46% and 54% on the layers from the bottom", "0.55 of the way from Γ to K, with 68% and 32% on the layers from the bottom"], "HSE06": ["Γ, with 47% and 53% on the layers from the bottom", "K, with 100% and 0% on the layers from the bottom"]}, "splitting_of_the_top_two_filled_levels_at_K_meV": {"r²SCAN+rVV10": 102.0, "rev-vdW-DF2": 113.0, "rev-vdW-DF2 with spin–orbit coupling": 113.0, "optB86b-vdW": 109.0, "LDA": 143.0, "HSE06": 96.0}}, "bridge": {"sites": "midway between the hollows", "energy_over_the_first_hollow_meV_per_cell": {"r²SCAN+rVV10": 26.49, "LDA": 33.28, "HSE06-D3(BJ)": 39.62}, "spacing_A": {"r²SCAN+rVV10": 2.987, "LDA": 2.827}, "upward_force_left_on_the_upper_layer_eV_per_A_per_cell": {"HSE06-D3(BJ)": -0.161}}, "eclipsed": {"sites": "AbA AbA", "energy_over_the_first_hollow_meV_per_cell": {"r²SCAN+rVV10": 137.87, "optB86b-vdW": 139.08, "LDA": 147.28, "HSE06-D3(BJ)": 200.79}, "spacing_A": {"r²SCAN+rVV10": 3.458, "rev-vdW-DF2": 3.402, "optB86b-vdW": 3.408, "LDA": 3.377}, "upward_force_left_on_the_upper_layer_eV_per_A_per_cell": {"HSE06-D3(BJ)": -0.136}}}, "sliding_between_the_hollows": {"change_in_the_step_from_the_first_to_the_second_mV": {"r²SCAN+rVV10": 190.1, "rev-vdW-DF2": 207.9, "optB86b-vdW": 200.6, "LDA": 260.1, "HSE06-D3(BJ)": 176.0}, "half_the_change_in_polarisation_pC_per_m": {"r²SCAN+rVV10": 0.841, "rev-vdW-DF2": 0.92, "optB86b-vdW": 0.888, "LDA": 1.152, "HSE06-D3(BJ)": 0.779}, "methods_agree_on_that_change's_sign": "yes", "barrier_from_the_lower_hollow_meV_per_cell": {"r²SCAN+rVV10": 26.49, "LDA": 33.28}, "barrier_from_the_lower_hollow_meV_per_A2": {"r²SCAN+rVV10": 2.92, "LDA": 3.774}, "largest_shear_stress_out_of_the_lower_hollow_MPa": {"r²SCAN+rVV10": 784.0, "optB86b-vdW": 837.0, "LDA": 1038.0}}, "lone_wall_between_opposite_domains": {"model": "These are worked out from each method's sliding curve and the layer's stiffness, by the continuum Frenkel–Kontorova model of two flat sheets that share the strain, and not from a cell with a wall in it. A shear wall runs along the slip, and a tensile one across it. The width is the slip over its steepest gradient.", "layer's_C11_and_C12_N_per_m": {"r²SCAN+rVV10": [145.4, 30.0], "rev-vdW-DF2": [137.3, 26.4], "optB86b-vdW": [138.3, 26.7], "LDA": [145.8, 27.4]}, "shear_wall's_energy_eV_per_nm": {"r²SCAN+rVV10": 1.275, "rev-vdW-DF2": 1.31, "optB86b-vdW": 1.293, "LDA": 1.455}, "shear_wall's_width_nm": {"r²SCAN+rVV10": 3.28, "rev-vdW-DF2": 3.07, "optB86b-vdW": 3.13, "LDA": 2.88}, "tensile_wall's_energy_eV_per_nm": {"r²SCAN+rVV10": 2.024, "rev-vdW-DF2": 2.062, "optB86b-vdW": 2.035, "LDA": 2.283}, "tensile_wall's_width_nm": {"r²SCAN+rVV10": 5.21, "rev-vdW-DF2": 4.83, "optB86b-vdW": 4.92, "LDA": 4.52}}, "r²SCAN+rVV10_along_the_long_diagonal": {"shift_from_the_eclipsed_stacking_A": [0.0, 0.934, 1.869, 2.336, 2.803], "energy_meV_per_cell": [137.87, 83.81, 0.0, 14.94, 26.49], "spacing_A": [3.458, 3.216, 2.89, 2.946, 2.987], "potential's_step_mV": [0.0, -17.8, -95.0, -62.2, 0.0]}, "r²SCAN+rVV10_structure_in_the_first_hollow": {"cell_A": [[2.803, -1.6183, 0.0], [2.803, 1.6183, 0.0], [0.0, 0.0, 24.0]], "fractional_positions": {"Se": "0.0000 0.0000 0.3056; 0.3333 0.3333 0.6944", "W": "0.3333 0.3333 0.3762; 0.6667 0.6667 0.6238", "S": "0.0000 0.0000 0.4398; 0.3333 0.3333 0.5602"}}, "run_times": ["r²SCAN+rVV10 relaxation in VASP, 7 runs (3 to 6 atoms): 49 to 302 s each on 8 vCPUs (AMD EPYC, Intel Xeon).", "r²SCAN+rVV10 relaxation in VASP, 4 runs (6 atoms): 258 to 409 s each on 16 vCPUs (AMD EPYC).", "r²SCAN+rVV10 single point and bands in VASP (6 atoms): 113 s on 16 vCPUs (AMD EPYC).", "r²SCAN+rVV10 single points in VASP (6 atoms): 377 s on 8 vCPUs (AMD EPYC).", "rev-vdW-DF2 relaxation in VASP, 9 runs (3 to 6 atoms): 37 to 356 s each on 8 vCPUs (AMD EPYC).", "rev-vdW-DF2 single point and bands in VASP (6 atoms): 99 s on 8 vCPUs (Intel Xeon).", "rev-vdW-DF2 single point and bands with spin–orbit coupling in VASP (6 atoms): 296 s on 16 vCPUs (Intel Xeon).", "rev-vdW-DF2 single points in VASP (6 atoms): 245 s on 8 vCPUs (AMD EPYC).", "optB86b-vdW relaxation in VASP, 9 runs (3 to 6 atoms): 33 to 308 s each on 8 vCPUs (AMD EPYC, Intel Xeon).", "optB86b-vdW single point and bands in VASP (6 atoms): 65 s on 8 vCPUs (Intel Xeon).", "optB86b-vdW single points in VASP (6 atoms): 209 s on 8 vCPUs (AMD EPYC).", "LDA relaxation in VASP, 9 runs (3 to 6 atoms): 24 to 371 s each on 8 vCPUs (AMD EPYC).", "LDA single point and bands in VASP (6 atoms): 76 s on 8 vCPUs (AMD EPYC).", "LDA single points in VASP (6 atoms): 138 s on 8 vCPUs (AMD EPYC).", "HSE06-D3(BJ) single point in VASP, 3 runs (6 atoms): 544 to 902 s each on 32 vCPUs (AMD EPYC, Intel Xeon).", "r²SCAN+rVV10 single points with spin in VASP (6 atoms): 440 s on 8 vCPUs (AMD EPYC).", "r²SCAN+rVV10 single points of the layers, together and alone, in VASP (6 atoms): 207 s on 8 vCPUs (AMD EPYC)."]}